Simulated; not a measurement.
{"film": "amorphous Na₂Si₂O₅", "guest": "Sb", "charge": "+1", "method": "Plane-wave PAW DFT in our DFT code, at Γ, in fixed periodic cells with one added atom of the guest. Many starts were proposed by a learned potential, and r²SCAN found every structure here, with a cutoff of 330 eV, coarse grids and a held total spin. Energies are single points at those structures, with a free spin and the program's search for lower electronic states, in r²SCAN, r²SCAN+rVV10 and PBEsol at 570 eV, and in HSE06 and DD-PBE0 at 510 eV. (The cutoffs are smooth, and the program's warnings quote their upper ends, 10% higher.) Another method may prefer another site, spin or path than r²SCAN's. DD-PBE0 is PBE0 with 1/ε∞ of exact exchange, here 0.44. A full shell with a wide gap was tested for a magnetic state only in r²SCAN. There is no spin–orbit coupling, and no thermal or zero-point term. A cell's highest filled and lowest empty Kohn–Sham levels are given where they lie at the guest, shifted for its images, which can put them outside the gap.", "cells": "The film is modelled by 6 periodic cells, with no surface, which were chosen from 8 for a low energy, a wide gap and few dangling bonds. First the learned potential PET-MAD-S 1.6 quenched them from the melt at a median rate of about 70 K/ps, with springs to keep hot anions from pairing. r²SCAN, in an earlier build of our DFT code, then aged each by keeping whichever of over 100 local disturbances lowered it, and r²SCAN+rVV10 relaxed it to zero stress. This record uses 2 of them.", "check_against_measurements": "This film and charge haven't been checked. In the method's main check, which it missed, singly charged ions' barriers in SiO₂ and As₂Se₃ were about a quarter too low. Six looser comparisons were from 56% too low to 31% too high, and four disputed or doubtful measurements were missed by factors of 2 to 9.", "known_errors": "Cells' barriers scatter by a median 21% of their mean. A missed chain leaves a barrier too high, and a missed site too low. Searched twice as hard from another seed, 11 barriers under 2.8 eV moved by a mean of 7% (37% at worst). Higher ones are usually too high: 11 moved by a mean of 12% (39% at worst), mostly downwards. The RPA, at r²SCAN's structures, differed from 113 full shells' barriers by a mean of 4%, and VASP's r²SCAN from 14 barriers by 1%. In cells four times as large, 9 barriers at charge +1 moved by a mean of 1.4%, and 3 other saddles weren't found again. Real films have rarer and deeper traps, and other defects, than a few small cells do.", "film_alone": {"atoms_in_a_cell": {"Na": 24, "O": 60, "Si": 24}, "density_g_per_cm3": 2.49, "r²SCAN_permittivity_at_Γ_as_a_median_of_three_cells": {"static": 5.92, "optical": 2.27}, "gap_at_Γ_eV": {"r²SCAN": 4.28, "r²SCAN+rVV10": 4.16, "PBEsol": 3.69, "HSE06": 5.36, "DD-PBE0": 8.0}}, "definitions": "A cell's barrier is the highest top on the lowest chain of hops found that takes the guest from its lowest site to a site at least 10 Å away, and counts from the lowest site. The search, in r²SCAN, pulled the guest from the low sites in many directions, ran elastic bands between some of them, converged the saddles that mattered, and relaxed to both sides of each. The other methods were run only at the first site and r²SCAN's one or two highest tops, so they can miss their own highest. It's that atom's own barrier, with no field and no other defect. The charge is the whole cell's, and the barrier has no correction for its images. The film's strain energy is that of its atoms as they stand, with the guest taken away, over the untouched film. Its lasting change compares the last site with the first, each emptied and relaxed. Two of the film's atoms count as bonded up to 0.33 Å over their covalent radii's sum, unless both are Si, Ge, B or P and they share two or more N, O or C neighbours. A bond is listed as broken or made only if their distance also changes by over 0.5 Å, and a metal's contacts with metals, Si or Ge aren't listed.", "this_charge's_mean_energy_over_the_stablest_at_mid-gap_eV": {"r²SCAN": 0.0, "HSE06": 0.11}, "mean_barrier_eV": {"r²SCAN": 2.01, "r²SCAN+rVV10": 2.0, "PBEsol": 1.78, "HSE06": 1.97, "DD-PBE0": 1.99}, "methods_spread_percent_of_r²SCAN's": 11, "methods_agree_on_the_cells'_order": true, "rates": {"about": "log₁₀ of the rate a second of such a move, from each method's mean barrier, with an assumed prefactor of 10¹³ a second, no field, and the film and the charge unchanged. An error of 0.2 eV is 1.5 powers of ten at 400 °C.", "100 °C": {"r²SCAN": -14.1, "r²SCAN+rVV10": -14.0, "PBEsol": -11.0, "HSE06": -13.6, "DD-PBE0": -13.9, "r²SCAN's_slowest_and_fastest_cells": [-15.8, -12.4]}, "400 °C": {"r²SCAN": -2.0, "r²SCAN+rVV10": -2.0, "PBEsol": -0.3, "HSE06": -1.7, "DD-PBE0": -1.9, "r²SCAN's_slowest_and_fastest_cells": [-3.0, -1.1]}}, "by_cell": {"cell 1": {"search": "9 paths that a learned potential proposed, 225 pulls and 8 bands met 170 sites and 58 converged saddles, in 14,724 force calls, of which the last 3,717 gained little or nothing.", "barrier_eV": {"r²SCAN": 2.14, "r²SCAN+rVV10": 2.16, "PBEsol": 1.84, "HSE06": 1.99, "DD-PBE0": 1.98}, "r²SCAN": {"lowest_site": {"film's_bonds_changed": {"broken": {"Na–O": 7}, "made": {"Na–O": 7}}, "neighbours_Å": "O 2.05, O 2.12, Na 3.13, Na 3.14, Na 3.48", "guest's_Bader_charge_e": 0.63, "cell's_moment_μB": 0, "highest_filled_level": {"over_the_film's_valence_edge_eV": 1.93, "share_on_the_guest": 0.62}, "film's_strain_energy_eV": 2.33, "atoms_within_3.6_Å_of_the_guest_xyz": "O 1.32 0.76 -1.37; O -0.35 -1.71 -1.22; O 0.91 2.50 1.14; Si 0.69 1.45 -2.67; Na -1.48 -2.32 1.50; Na -1.15 2.92 0.15; Si 0.38 -3.09 -0.90; Si 1.15 1.86 2.56; O -0.23 1.33 3.20; Na -3.46 0.34 -0.06; O -0.34 2.67 -2.26; O 2.25 0.61 2.63"}, "highest_top": {"distance_from_the_lowest_site_Å": 5.8, "film's_bonds_changed_since_then": {"broken": {"Na–O": 12}, "made": {"Na–O": 15}}, "neighbours_Å": "O 2.12, O 2.20, O 2.58, Na 2.79, Na 3.13, Na 3.27", "guest's_Bader_charge_e": 0.65, "cell's_moment_μB": 0, "highest_filled_level": {"over_the_film's_valence_edge_eV": 1.82, "share_on_the_guest": 0.55}, "film's_strain_energy_eV": 3.21, "atoms_within_3.6_Å_of_the_guest_xyz": "O -1.74 1.06 0.61; O 0.92 1.16 1.63; O -1.14 -1.00 -2.09; Na 1.00 0.02 -2.60; O 2.76 -0.76 0.55; Si 0.63 0.26 2.94; Na -2.15 1.11 -1.84; O 1.01 -1.33 2.62; Na -1.15 -2.08 2.04; Si -1.94 1.23 2.19; Si 2.12 -1.84 1.50; Na 2.86 1.49 0.06; Na 0.40 3.20 -0.52; O -1.05 0.21 3.12; O 2.04 1.97 -2.01; O 1.54 -3.12 0.69"}, "hops": [{"top_eV": 0.31, "neighbours_at_the_top_Å": "O 2.04, O 2.13, Na 3.13, Na 3.15, Na 3.48, Na 3.56", "next_site_eV": 0.07, "neighbours_there_Å": "O 2.04, O 2.11, Na 3.13, Na 3.20, Na 3.35, Na 3.46", "guest_moves_Å": 0.1, "film's_largest_move_Å": 2.0}, {"top_eV": 1.63, "neighbours_at_the_top_Å": "O 2.06, O 2.18, Na 2.91, Na 2.98, Na 3.08", "next_site_eV": 1.46, "neighbours_there_Å": "O 2.10, O 2.12, Na 2.87, Na 3.18", "guest_moves_Å": 3.0, "film's_largest_move_Å": 2.9}, {"top_eV": 1.74, "neighbours_at_the_top_Å": "O 2.17, O 2.19, Na 2.92, Na 3.12", "next_site_eV": 1.41, "neighbours_there_Å": "O 2.06, O 2.30, O 2.54, Na 2.92, Na 3.07, Na 3.17", "guest_moves_Å": 1.5, "film's_largest_move_Å": 1.6, "lesser_sites_passed": 2}, {"top_eV": 2.14, "neighbours_at_the_top_Å": "O 2.12, O 2.20, O 2.58, Na 2.79, Na 3.13, Na 3.27", "next_site_eV": 0.49, "neighbours_there_Å": "O 2.07, O 2.13, Na 2.98, Na 3.21", "guest_moves_Å": 5.6, "film's_largest_move_Å": 2.5, "lesser_sites_passed": 14}, {"top_eV": 1.32, "neighbours_at_the_top_Å": "O 2.08, O 2.25, Na 2.91, Na 3.00, Na 3.21", "next_site_eV": 1.28, "neighbours_there_Å": "O 2.10, O 2.12, Na 2.93, Na 3.45, Na 3.46, Na 3.54", "guest_moves_Å": 2.4, "film's_largest_move_Å": 1.5, "lesser_sites_passed": 1}], "film's_bonds_changed_at_the_end": {"broken": {"Na–O": 19}, "made": {"Na–O": 19}}, "lasting_change_in_the_film_eV": -0.38}}, "cell 2": {"search": "12 paths that a learned potential proposed, 251 pulls and 14 bands met 184 sites and 45 converged saddles, in 17,000 force calls, of which the last 4,091 gained little or nothing.", "barrier_eV": {"r²SCAN": 1.88, "r²SCAN+rVV10": 1.84, "PBEsol": 1.72, "HSE06": 1.94, "DD-PBE0": 2.0}, "r²SCAN": {"lowest_site": {"film's_bonds_changed": {"broken": {"Na–O": 4}, "made": {"Na–O": 4}}, "neighbours_Å": "O 2.14, O 2.15, Na 2.93, Na 3.16", "guest's_Bader_charge_e": 0.66, "cell's_moment_μB": 0, "highest_filled_level": {"over_the_film's_valence_edge_eV": 1.54, "share_on_the_guest": 0.61}, "lowest_empty_level": {"over_the_film's_valence_edge_eV": 3.47, "share_on_the_guest": 0.49}, "film's_strain_energy_eV": 1.76, "atoms_within_3.6_Å_of_the_guest_xyz": "O 1.59 -0.34 -1.39; O -1.08 1.05 -1.54; O -0.99 0.33 2.69; Na -1.64 -1.24 -2.08; Na 2.62 1.26 -0.34; Na -0.28 2.38 2.06; Si 1.54 -0.68 -2.96; Si -1.88 2.44 -1.55"}, "highest_top": {"distance_from_the_lowest_site_Å": 6.1, "film's_bonds_changed_since_then": {"broken": {"Na–O": 10}, "made": {"Na–O": 12}}, "neighbours_Å": "O 2.12, O 2.19, Na 3.33", "guest's_Bader_charge_e": 0.67, "cell's_moment_μB": 0, "highest_filled_level": {"over_the_film's_valence_edge_eV": 2.09, "share_on_the_guest": 0.61}, "film's_strain_energy_eV": 3.0, "atoms_within_3.6_Å_of_the_guest_xyz": "O 1.73 0.69 -1.00; O -1.27 1.02 -1.46; O -2.26 -2.10 -0.33; Si 3.08 0.39 -0.16; O -0.89 -1.29 -2.72; Si -1.77 0.14 -2.75; O 1.83 -2.14 1.72; Na -3.28 0.45 -0.23; Na -0.11 3.09 1.25; O 0.87 1.44 2.91; Na 0.80 2.27 -2.43; O 2.98 1.04 1.32; Na 1.62 -0.92 -2.88; O -2.87 0.56 2.04"}, "hops": [{"top_eV": 1.36, "neighbours_at_the_top_Å": "O 2.05, O 2.11, Na 3.10, Na 3.40", "next_site_eV": 0.47, "neighbours_there_Å": "O 2.10, O 2.12, O 2.49, Na 3.12, Na 3.13", "guest_moves_Å": 2.4, "film's_largest_move_Å": 1.4, "lesser_sites_passed": 1}, {"top_eV": 1.51, "neighbours_at_the_top_Å": "O 2.02, O 2.26, Na 2.89, Na 3.57", "next_site_eV": 0.56, "neighbours_there_Å": "O 2.12, O 2.15", "guest_moves_Å": 2.5, "film's_largest_move_Å": 2.8, "lesser_sites_passed": 3}, {"top_eV": 1.88, "neighbours_at_the_top_Å": "O 2.12, O 2.19, Na 3.33", "next_site_eV": 1.11, "neighbours_there_Å": "O 2.05, O 2.12, Na 3.26, Na 3.46", "guest_moves_Å": 2.5, "film's_largest_move_Å": 2.0, "lesser_sites_passed": 2}, {"top_eV": 1.75, "neighbours_at_the_top_Å": "O 2.11, O 2.13, Na 2.79, Na 3.59, Na 3.60", "next_site_eV": 0.31, "neighbours_there_Å": "O 2.10, O 2.12", "guest_moves_Å": 0.6, "film's_largest_move_Å": 3.9, "lesser_sites_passed": 3}, {"top_eV": 1.8, "neighbours_at_the_top_Å": "O 2.11, O 2.20, Na 3.02, Na 3.23", "next_site_eV": 1.24, "neighbours_there_Å": "O 2.18, O 2.24, O 2.48, Na 2.90, Na 2.96", "guest_moves_Å": 3.2, "film's_largest_move_Å": 1.7, "lesser_sites_passed": 3}, {"top_eV": 1.42, "neighbours_at_the_top_Å": "O 2.27, O 2.38, O 2.49, Na 2.96, Na 2.98, Na 3.02", "next_site_eV": 0.98, "neighbours_there_Å": "O 2.19, O 2.26, O 2.32, Na 2.97, Na 3.04, Na 3.11", "guest_moves_Å": 0.5, "film's_largest_move_Å": 1.2}], "film's_bonds_changed_at_the_end": {"broken": {"Na–O": 21}, "made": {"Na–O": 19}}, "lasting_change_in_the_film_eV": 0.66}}}, "doubts": ["Some of these results are doubtful; see the notes after them."], "notes_on_the_results": {"doubts": ["In cell 2 the guest leaves the film damaged, so a lower way probably exists, which may be a collective one."]}, "run_times": ["further relaxations at one charge, in r²SCAN at the searches' cutoff, in our DFT code, 2 runs (109 atoms): 81 to 89 s each on one H100.", "a stretch of the search for hops, in r²SCAN at the searches' cutoff, in our DFT code, 5 runs (109 atoms): 277 to 878 s each on one H100.", "searches for saddles and their ends with a learned potential, and not DFT, 4 runs (109 atoms): 184 to 602 s each on one shared H100.", "saddles from proposed paths, in r²SCAN at the searches' cutoff, in our DFT code, 2 runs (109 atoms): 212 to 235 s each on one H100.", "bands that could complete a lower chain, in r²SCAN at the searches' cutoff, in our DFT code, 3 runs (109 atoms): 18 to 56 s each on one H100.", "single points in r²SCAN, with the search for lower states, in our DFT code, 8 runs (108 to 109 atoms): 102 to 587 s each on 8 vCPUs (AMD EPYC 9755).", "single points in r²SCAN, then r²SCAN+rVV10, then PBEsol, with the search for lower states, in our DFT code, 5 runs (109 atoms): 173 to 226 s each on 8 vCPUs (AMD EPYC 9755).", "single points in HSE06, then DD-PBE0, with the search for lower states, in our DFT code, 5 runs (109 atoms): 28 to 55 s each on one H100.", "relaxations of the film with the guest taken out, in r²SCAN at the searches' cutoff, in our DFT code, 2 runs (108 atoms): 395 to 453 s each on 4 vCPUs (AMD EPYC 9755)."]}